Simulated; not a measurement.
{"formula": "Ru2CrGa", "space_group": "Fm-3m", "property": "optical response and colour of a metal", "method": {"name": "r²SCAN", "program": "dft", "known_error": "In our tests on 21 metals, its reflectance near 633 nm missed the measured one by 4 percentage points in the median, but by 19 to 28 in copper, TiN and AuAl₂, and in an earlier test by 38 in VN."}, "notes": ["The spectrum is that of independent particles, without local fields or spin–orbit coupling. The free electrons' damping isn't calculated, but taken as 0.1 eV. The transitions between bands are smeared by 0.1 eV, and their lifetimes, which would smooth peaks and dips, are left out.", "A reflectance is a flat surface's at normal incidence, and the colour is that of its mirror reflection in daylight. They and ε are means over polarisations. The film is free-standing and has that mean ε, and the sunlight is AM1.5G. The sphere is far smaller than the wavelength, and a value for a range is a mean over photon energy.", "These are the figures of the magnetic order that is given, and can change much with that order. The plasma energy and colour can be far off if the moments are false. Its magnetic order, with its orbitals, has less symmetry than the structure, and so adds to any difference between polarisations. Domains, or warmth, would average that part out.", "The lowest plasmon is taken as the first energy at which ε₁ rises through zero with an ε₂ under 2, or under 5 if that zero is sharp. The strongest peak of energy loss can lie far higher. Over 8 eV ε₁ often grazes zero, so the plasmon can be many eV wide, and another zero could have counted. Its energy hasn't been tested against measurement.", "The remaining notes are on the crystal's structure and ground state.", "r²SCAN can give a metal moments that are too large, or that the real one lacks, and can choose the wrong order."], "caution": "The crystal's structure or ground state is in some doubt; see the notes after the results.", "values": {"unscreened_plasma_energy_of_free_electrons_eV": 3.29, "lowest_plasmon_eV": 8.38, "interband_onset_eV": null, "reflectance_percent": {"450 nm": 61, "550 nm": 60, "633 nm": 59, "650 nm": 60}, "permittivity_at_633_nm": {"ε1": 14, "ε2": 37}, "interband_ε2": {"0.5 eV": 35, "0.75 eV": 18, "1 eV": 15, "1.25 eV": 26, "1.5 eV": 36, "2 eV": 36, "3 eV": 33, "5 eV": 8.6}, "colour_CIELAB": {"L*": 82, "a*": -1, "b*": -2, "C*": 2}, "sunlight_absorbed_by_an_opaque_piece_percent": 41, "daylight_through_a_10_nm_film_percent": 10, "width_of_hyperbolic_range_eV": null, "absorption_of_a_small_sphere_in_water_um2_per_um3": {"400 to 700 nm": 6.8, "700 to 1350 nm": 2.2}, "mean_interband_ε2_from_800_to_2500_nm": 24}, "structure": {"cell": {"a": 5.96}, "sites": [["Ru", "8c", 0.25, 0.25, 0.25], ["Cr", "4a", 0, 0, 0], ["Ga", "4b", 0.5, 0.5, 0.5]], "relaxed_in": "r²SCAN", "starting_structure": "a calculated one from the Open Quantum Materials Database"}, "ground_state": {"method": "r²SCAN", "program": "dft", "energy_above_hull_meV_per_atom": 0, "magnetic_order": "antiferromagnetic"}, "notes_on_the_results": {"notes": ["The free electrons' plasma energy is 3.29 eV (3.4 at 34° from b, 3.4 at 34° from a and 3.1 along c). The mean ε₁ first rises through zero at 0.72 eV, but with an ε₂ of 23 that is too damped to count as a plasmon. The lowest zero that is sharp, or has little loss, is the plasmon at 8.38 eV.", "Up to 8 eV, the mean ε₂ of the transitions between bands has a local peak of 40 at 1.8 eV. It is already over 1 at 0.3 eV, the lowest energy that is looked at, so no onset is given. A clear window, in which it stays under 1 just above the plasmon, is looked for only where the plasmon lies under 5 eV.", "Between 0.5 and 5 eV, a small sphere of it in water absorbs with its most prominent peak at 0.78 eV, where its cross-section for each volume is 3.5 μm² per μm³ and ε is 2.6 + 20i for the polarisation that absorbs most. By 5 eV that cross-section has risen further, to 56. The sphere's plasmon needs ε₁ near −3.5 and a small ε₂.", "From 2.54 eV to 2.66 eV, ε₁ is negative for one polarisation and positive for another, and that is the widest of several such stretches. But to count as hyperbolic it has to be larger in size than ε₂ in both, and no such range is 0.05 eV wide. Within that stretch it comes nearest at 2.60 eV, where ε is −0.87 + 34i along a and 5.6 + 38i along c.", "The order of its spins splits polarisations that the structure makes alike, so its contrast between polarisations and any hyperbolic range may owe something to that order, and aren't given as values.", "The remaining notes are on the crystal's structure and ground state.", "In its magnetic order, a distortion strains the crystal by up to 0.3%, which is averaged out in the structure that is given."]}, "run_times": {"this_property": ["r²SCAN single point with independent-particle optics (8 atoms, 2,048 k-points, 124 bands, k·p interpolation between the k-points, spin-polarised): 73 s on 16 vCPUs (AMD EPYC)."]}}